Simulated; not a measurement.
{"formula": "C12H14N8S2", "space_group": "C2/c", "property": "refractive index and optical absorption", "method": {"name": "r²SCAN+rVV10 by independent particles, moved to HSE06's gap, without excitons, local fields, phonons or spin–orbit coupling", "program": "dft", "known_error": "In our tests on three crystals of molecules or rare-gas atoms the refractive index was 6 to 9% too high, partly because their relaxed cells are denser than the measured ones."}, "notes": ["Local fields, which are strong in a molecule or a molecular ion, would lower the index most along its bonds, and can halve the birefringence.", "The onsets rest on HSE06's gap, which is too narrow in such crystals, and leave out excitons, which lower a real edge and so take back much of that error, or reverse it. In our two tests, that gap lay 0.3 and 0.4 eV above the measured edge of absorption.", "Coordinates of k are in the reciprocal axes of the conventional cell.", "The remaining notes are on the crystal's structure and ground state.", "In a crystal of molecules, the gap in r²SCAN+rVV10 was typically 35 to 45% narrower than by G₀W₀ in our tests."], "structure": {"cell": {"a": 17.781, "b": 7.473, "c": 13.661, "beta": 128.23}, "sites": [["C", "8f", 0.0023, 0.1065, 0.0851], ["C", "8f", 0.0798, 0.0998, 0.5382], ["C", "8f", 0.0829, -0.0066, 0.6245], ["C", "8f", 0.0891, 0.3777, 0.9647], ["C", "8f", 0.1443, 0.2902, 0.8399], ["C", "8f", 0.1715, 0.0139, 0.2573], ["H", "8f", 0.0033, 0.1883, 0.1515], ["H", "8f", 0.0227, 0.3012, 0.9147], ["H", "8f", 0.0798, 0.507, 0.9926], ["H", "8f", 0.1426, 0.1768, 0.5682], ["H", "8f", 0.1455, 0.3023, 0.0468], ["H", "8f", 0.1952, 0.1518, 0.287], ["H", "8f", 0.2296, 0.0635, 0.7722], ["N", "8f", 0.1159, 0.4091, 0.8852], ["N", "8f", 0.1232, 0.4255, 0.3524], ["N", "8f", 0.1531, 0.4464, 0.2879], ["N", "8f", 0.1675, 0.3794, 0.7778], ["S", "8f", 0.1507, 0.0628, 0.8659]], "relaxed_in": "r²SCAN+rVV10", "starting_structure": "a measured one from the Crystallography Open Database"}, "values": {"refractive_index_at_long_wavelengths": 1.8, "electronic_permittivity": 3.22, "refractive_index_at_589_nm": 1.84, "refractive_index_at_589_nm_by_polarisation": {"perpendicular to the bc plane": 1.72, "along b": 1.89, "along c": 1.89}, "birefringence_at_long_wavelengths": 0.162, "birefringence_at_589_nm": 0.172, "abbe_number": 28, "onset_of_direct_absorption_at_1_per_μm_eV": 4.76, "onset_above_band_gap_eV": 0.02, "onset_of_direct_absorption_at_10_per_μm_eV": 4.96, "direct_absorption_at_589_nm_per_μm": 0, "efficiency_of_an_ideal_solar_cell_0.5_μm_thick_by_direct_absorption_percent": 0.0}, "ground_state": {"method": "r²SCAN+rVV10", "program": "dft", "energy_above_hull_meV_per_atom": 277, "magnetic_order": "none"}, "notes_on_the_results": {"notes": ["Every transition is moved up by 0.84 eV, which makes the least direct gap 4.74 eV, as in HSE06. That is also its band gap.", "The transition across r²SCAN+rVV10's least direct gap, at the zone-boundary point k = (0.5, 0.5, 0), is weak: its Kane energy 2|p|²/m is 0.22 eV, as a mean over polarisations. The first transition at that point whose mean Kane energy is 1 eV or more lies 0.62 eV higher.", "Some polarisation reaches 1 per μm at 4.74 eV, and at 5.00 eV all of them do, a spread of 0.26 eV. The first polarisation lies perpendicular to the bc plane and the last along b, 90° apart.", "Up to 12 eV, the mean ε₂, smoothed by 0.1 eV, has peaks of 4.4 at 5.5 eV, 2.8 at 7.6 eV and 1.9 at 9.0 eV.", "The remaining notes are on the crystal's structure and ground state.", "Its volume ends 7% smaller than in the measured structure from which it began. The calculation leaves out thermal and zero-point expansion."]}, "run_times": {"this_property": ["HSE06 single point with band energies (72 atoms, 12 k-points, bands at 4 k-points): 51 s on 32 vCPUs (Intel Xeon).", "r²SCAN+rVV10 single point with independent-particle optics (72 atoms, 24 k-points, 287 bands, k·p interpolation between the k-points): 81 s on 16 vCPUs (Intel Xeon).", "r²SCAN+rVV10 single point with independent-particle optics (72 atoms, 24 k-points, 1 k-point for the optics, 108 empty bands): 26 s on 16 vCPUs (AMD EPYC).", "Together these used 56 vCPU-minutes."]}}